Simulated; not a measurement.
{"formula": "CrF4", "space_group": "P4_2/mnm", "property": "refractive index and optical absorption", "method": {"name": "r²SCAN+U+rVV10 by independent particles, moved to HSE06's gap, without excitons, local fields, phonons or spin–orbit coupling", "program": "dft", "known_error": "We have no test on magnets, and in our tests on 54 other crystals with direct gaps over 1.2 eV, it missed the refractive index measured below the gap by 3% on average."}, "notes": ["The onsets share the error of HSE06's gap. In our tests on 44 magnetic insulators of 3d metals, HSE06 missed the measured gap, mostly an edge of absorption, by 0.7 eV on average, and was usually too wide.", "The remaining notes are on the crystal's structure and ground state.", "A real form can lie above another if it is made at high pressure or temperature. DFT can also misrank two forms, as r²SCAN puts rutile above anatase, and hcp Co above bcc.", "In our tests on five chlorides and bromides, the gap in r²SCAN with a U was up to 1.5 eV too narrow. We have tested no fluoride, whose gap may be several eV too narrow.", "r²SCAN+U+rVV10 can choose the wrong magnetic order, or give one to a crystal that really has none."], "caution": "Some of these results are doubtful; see the notes after them.", "structure": {"cell": {"a": 7.936, "c": 3.78}, "sites": [["Cr", "4f", 0.1388, 0.1388, 0], ["F", "4g", 0.1029, 0.8971, 0], ["F", "4g", 0.3695, 0.6305, 0], ["F", "8i", 0.1122, 0.3511, 0]], "relaxed_in": "r²SCAN+U+rVV10 (U = 1 eV on Cr)", "starting_structure": "a calculated one from the Materials Project"}, "values": {"refractive_index_at_long_wavelengths": 1.69, "electronic_permittivity": 2.85, "refractive_index_at_589_nm": 1.72, "refractive_index_at_589_nm_by_polarisation": {"across c": 1.78, "along c": 1.59}, "birefringence_at_long_wavelengths": 0.181, "birefringence_at_589_nm": 0.197, "abbe_number": 31, "onset_of_direct_absorption_at_1_per_μm_eV": 3.51, "onset_above_band_gap_eV": 0.02, "onset_of_direct_absorption_at_10_per_μm_eV": 5.33, "direct_absorption_at_589_nm_per_μm": 0, "efficiency_of_an_ideal_solar_cell_0.5_μm_thick_by_direct_absorption_percent": 1.0}, "ground_state": {"method": "r²SCAN+U+rVV10", "program": "dft", "energy_above_hull_meV_per_atom": 10, "magnetic_order": "antiferromagnetic"}, "notes_on_the_results": {"notes": ["Every transition is moved up by 1.99 eV, which makes the least direct gap 3.50 eV, as in HSE06. That is also its band gap, to within 0.02 eV.", "The transition across r²SCAN+U+rVV10's least direct gap is forbidden or nearly so: its Kane energy 2|p|²/m is under 0.01 eV. No transition at that point up to 3.0 eV higher has a mean Kane energy of 1 eV.", "The polarisations' onsets lie close together: their spread, from where one reaches 1 per μm to where all do, is 0.01 eV.", "Up to 11 eV, the mean ε₂, smoothed, has peaks of 2.9 at 5.7 eV, 4.4 at 7.9 eV, 3.9 at 9.8 eV and 3.7 at 10.3 eV.", "The shift exceeds the gap that it corrects, so the strength of the absorption near the edge is uncertain. Where that absorption is strong, the index is uncertain too, even at long wavelengths. In a magnet one shift for all transitions is crude, and those within an ion's own shell, which colour many such crystals, are missing. Local fields would lower the index and the absorption most for light polarised perpendicular to its chains.", "The remaining notes are on the crystal's structure and ground state.", "The crystal lies 10 meV per atom above another structure of this formula, a measured one (COD 1535142) in space group C2/c."]}, "run_times": {"this_property": ["HSE06 single point with band energies (40 atoms, 3×3×3 k-mesh, bands at 2 k-points, spin-polarised): 94 s on 32 vCPUs (AMD EPYC).", "r²SCAN+U+rVV10 single point with independent-particle optics, 2 runs (40 atoms, 96 k-points, spin-polarised): 73 s (1 k-point for the optics, 95 empty bands) and 29 min (148 empty bands) on 16 vCPUs (AMD EPYC).", "Together these used 8.8 vCPU-hours."]}}